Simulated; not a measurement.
{"formula": "ZrMn2GeC", "space_group": "Cmcm", "property": "orbital make-up of the electronic states", "method": {"name": "r²SCAN, with Löwdin's projections of the states", "program": "our DFT code", "known_error": "In our tests on 61 crystals, our DFT code and VASP agreed within 0.05 eV on a centre and 1 point on a share nine times in ten, but another choice of orbitals often changes a share by 10 to 60% of itself, and typically moves a centre by 0.1 eV, or by 0.3 for an early metal's d and 0.7 for a metal's p."}, "notes": ["Our DFT code projects the states on free atoms' orbitals, made orthogonal by Löwdin's method, and our own script averages over energy, so counts and shares are approximate.", "A shell's centre is the mean energy of the middle 80% of its filled states, over all its element's atoms, and its marks are the means around their 10% and 90% points. Its count includes its share of the bonds, so a formally empty shell has one too.", "Energies are from the Fermi level, and states are counted down to −12 eV, or −17 for Zr 4d, Ge 4s, Ge 4p and C 2p. A shell may have gaps between its marks, so its centre is a mean and needn't be a level. Weight in a distant band can pull a mark far out, and the centre too.", "Densities of states are of both spins, and are converged to about 5%, except beside narrow peaks and in dips. Those at the Fermi level are averaged over about 0.1 eV, so beside a steep edge they take in its tail.", "The rest of the states lies in shells that aren't named, such as most elements' outer s, or in no orbital, as between the atoms. Most metals' empty p shells aren't projected on, so their neighbours' counts and shares take in part of that weight.", "The remaining notes are on the crystal's structure and ground state.", "r²SCAN can give a metal moments that are too large, or that the real one lacks, and can choose the wrong order."], "structure": {"cell": {"a": 3.388, "b": 11.514, "c": 7.077}, "sites": [["Zr", "4c", 0, 0.4714, 0.25], ["Mn", "8f", 0, 0.1583, 0.0503], ["Ge", "4c", 0, 0.7439, 0.25], ["C", "4a", 0, 0, 0]], "relaxed_in": "r²SCAN", "starting_structure": "a calculated one from the Alexandria database"}, "values": {"filled_shells": {"Zr 4d": {"electrons_per_atom": 2.9, "centre_eV": -3.09, "lower_mark_eV": null, "upper_mark_eV": -0.8}, "Mn 3d": {"electrons_per_atom": 5.8, "centre_eV": -2.65, "lower_mark_eV": -4.9, "upper_mark_eV": -0.8}, "Ge 4s": {"electrons_per_atom": 1.4, "centre_eV": -9.77, "lower_mark_eV": -10.8, "upper_mark_eV": -6.2}, "Ge 4p": {"electrons_per_atom": 3.2, "centre_eV": -3.86, "lower_mark_eV": -5.8, "upper_mark_eV": -1.6}, "C 2p": {"electrons_per_atom": 3.4, "centre_eV": -3.99, "lower_mark_eV": -5.5, "upper_mark_eV": -1.6}}, "states_at_the_fermi_level_per_eV_per_atom": 0.41, "mean_states_per_eV_per_atom_in_ranges_from_the_fermi_level": {"−1.5 to 0 eV": 0.59, "−0.3 to 0 eV": 0.34, "0 to 0.3 eV": 0.49, "0 to 1.5 eV": 0.63}, "shares_at_the_fermi_level_percent": {"Mn 3d": 57, "Zr 4d": 23, "Ge 4p": 7, "C 2p": 7, "Ge 4s": 1, "the rest": 5}, "states_at_the_fermi_level_per_eV_per_atom_of_its_element": {"Zr 4d": 0.47, "Mn 3d": 0.59, "Ge 4s": 0.012, "Ge 4p": 0.15, "C 2p": 0.14}}, "ground_state": {"method": "r²SCAN", "program": "our DFT code", "energy_above_hull_meV_per_atom": 132, "magnetic_order": "antiferromagnetic"}, "notes_on_the_results": {"notes": ["Part of Zr 4d lies far down, among the s bands, which pull its lower mark down to −8.2 eV, so that isn't given as a value.", "Within 1.5 eV of the Fermi level the density of states, per eV and atom and averaged over about 0.1 eV, is highest (0.93) at −1.15 eV. Within 1.5 eV of the Fermi level it is lowest (0.30) at −0.20 eV."]}, "run_times": {"this_property": ["Our DFT code, r²SCAN single point with density of states (20 atoms, 165 k-points, 1,140-point k-mesh for the density of states, spin-polarised): 2.2 min on 16 vCPUs (AMD EPYC)."]}}